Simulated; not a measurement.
{"formula": "Si2H2S3", "space_group": "P-42_1c", "property": "orbital make-up of the electronic states", "method": {"name": "r²SCAN+rVV10, with Löwdin's projections of the states", "program": "our DFT code", "known_error": "In our tests on 61 crystals, our DFT code and VASP agreed within 0.05 eV on a centre and 1 point on a share nine times in ten, but another choice of orbitals often changes a share by 10 to 60% of itself, and typically moves a centre by 0.1 eV, or by 0.3 for an early metal's d and 0.7 for a metal's p."}, "notes": ["Our DFT code projects the states on free atoms' orbitals, made orthogonal by Löwdin's method, and our own script averages over energy, so counts and shares are approximate.", "A shell's centre is the mean energy of the middle 80% of its filled states, over all its element's atoms, and its marks are the means around their 10% and 90% points. Its count includes its share of the bonds, so a formally empty shell has one too.", "Energies are from the valence-band top, and states are counted down to −12 eV, or −17 for Si 3p and S 3p. A shell may have gaps between its marks, so its centre is a mean and needn't be a level. Weight in a distant band can pull a mark far out, and the centre too.", "The shares of the highest filled and the lowest empty state are means over any states that are degenerate with them. Those within 0.3 eV can differ, since a flatter band nearby can outweigh that state.", "The rest of the states lies in shells that aren't named, such as most elements' outer s, or in no orbital, as between the atoms.", "The remaining notes are on the crystal's structure and ground state.", "In a crystal of molecules, the gap in r²SCAN+rVV10 was typically 35 to 45% narrower than by G₀W₀ in our tests."], "structure": {"cell": {"a": 7.661, "c": 8.725}, "sites": [["Si", "8e", 0.0664, 0.2083, 0.1341], ["H", "8e", 0.1112, 0.3593, 0.2312], ["S", "4c", 0, 0, 0.2862], ["S", "8e", 0.1503, 0.706, 0.9984]], "relaxed_in": "r²SCAN+rVV10", "starting_structure": "a calculated one from the Materials Project"}, "values": {"filled_shells": {"Si 3p": {"electrons_per_atom": 2.3, "centre_eV": null, "lower_mark_eV": null, "upper_mark_eV": -2.2}, "H 1s": {"electrons_per_atom": 1.0, "centre_eV": -3.85, "lower_mark_eV": -7.5, "upper_mark_eV": -1.8}, "S 3p": {"electrons_per_atom": 4.6, "centre_eV": -2.16, "lower_mark_eV": -5.6, "upper_mark_eV": -0.3}}, "shares_within_0.3_eV_of_the_valence_band_top_percent": {"S 3p": 96, "Si 3p": 1, "the rest": 2}, "shares_within_0.3_eV_of_the_conduction_band_bottom_percent": {"Si 3p": 36, "S 3p": 28, "H 1s": 11, "the rest": 25}, "shares_of_the_highest_filled_state_percent": {"S 3p": 97, "Si 3p": 1, "the rest": 2}, "shares_of_the_lowest_empty_state_percent": {"Si 3p": 36, "S 3p": 28, "H 1s": 13, "the rest": 22}}, "ground_state": {"method": "r²SCAN+rVV10", "program": "our DFT code", "energy_above_hull_meV_per_atom": 0, "magnetic_order": "none"}, "notes_on_the_results": {"notes": ["Part of Si 3p lies far down, among the s bands, which pull its lower mark down to −12.8 eV, and can pull its centre too, which comes out at −5.14 eV, so neither is given as a value.", "The remaining notes are on the crystal's structure and ground state.", "An estimate puts this formula's other structure higher. It rests on a stored DFT result in our DFT code's r²SCAN, shifted by a fit to the scale of our DFT code's r²SCAN+rVV10. Only the shift depends on a structure that a learned potential relaxed."]}, "run_times": {"this_property": ["Our DFT code, r²SCAN+rVV10 single point with density of states (28 atoms, 48 k-points, 448-point k-mesh for the density of states): 40 s on 16 vCPUs (AMD EPYC)."]}}